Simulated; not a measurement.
{"material": "amorphous Ge₄₇Ga₁₉Se₃₄", "nominal_atomic_percent": {"Ga": 19.0, "Ge": 47.0, "Se": 34.0}, "how_its_cells_were_made": "A learned potential (a NEP) cooled 6 melts of about 100 atoms (starting temperature 1200 K) at 0.7 K/ps, under 0.3 GPa, and another, PET-MAD, annealed them. VASP, in r²SCAN+rVV10 without spin, then relaxed each glass's atoms and volume at 0 K. The melts were cooled under a load, which was chosen to bring six trial glasses near their measured densities. So fast a quench leaves more disorder than a real glass has, and the composition may really crystallise or unmix.", "cell": "Number 5 of 6. One cell's values scatter about the glass's.", "atoms_in_the_cell": {"Ga": 18, "Ge": 46, "Se": 33}, "structure": {"method": "A learned potential's quench, last relaxed in r²SCAN+rVV10 by our DFT code.", "cubic_cell_side_angstrom": 13.347, "positions_angstrom": {"Ga": [[1.96, 1.1, 8.48], [1.02, 2.78, 4.79], [10.76, 11.13, 10.94], [9.98, 3.98, 9.77], [9.27, 6.51, 6.7], [4.59, 2.72, 3.66], [0.46, 3.89, 10.65], [8.52, 0.91, 5.19], [6.07, 8.68, 5.93], [10.05, 10.79, 1.64], [7.85, 2.0, 2.0], [4.11, 3.26, 10.91], [0.04, 10.46, 6.32], [9.7, 10.24, 7.27], [6.22, 2.07, 8.33], [2.64, 5.48, 0.01], [8.56, 7.72, 0.72], [5.83, 5.3, 6.9]], "Ge": [[8.49, 5.82, 8.9], [12.78, 8.08, 6.88], [4.32, 6.77, 1.2], [3.47, 12.0, 5.43], [4.31, 8.73, 7.63], [1.26, 8.67, 11.54], [0.64, 6.85, 13.19], [8.22, 3.08, 11.31], [12.5, 0.26, 2.54], [9.31, 2.37, 0.02], [3.91, 7.21, 3.72], [10.48, 0.39, 12.57], [3.76, 9.44, 11.46], [10.76, 0.86, 6.3], [0.77, 8.46, 9.07], [7.21, 10.02, 9.52], [5.29, 8.31, 9.8], [3.62, 11.04, 7.83], [0.86, 12.43, 12.36], [13.09, 5.91, 5.65], [2.37, 0.05, 10.69], [1.66, 3.55, 1.15], [6.09, 6.04, 9.43], [1.51, 10.76, 4.37], [11.15, 2.81, 7.92], [11.01, 4.79, 6.37], [6.48, 12.21, 10.62], [4.08, 11.67, 10.23], [6.14, 5.2, 0.52], [0.22, 2.8, 8.46], [6.11, 10.59, 1.91], [11.19, 4.01, 0.25], [5.16, 0.44, 4.55], [9.3, 11.62, 12.87], [12.38, 10.23, 1.13], [13.27, 2.94, 12.89], [5.06, 8.93, 0.23], [12.7, 0.68, 0.1], [11.7, 6.15, 12.54], [11.63, 4.86, 2.47], [6.16, 4.44, 11.42], [10.73, 3.6, 4.3], [0.62, 11.68, 2.32], [12.23, 1.69, 4.51], [13.25, 8.1, 1.83], [12.91, 10.42, 12.06]], "Se": [[4.29, 4.66, 4.96], [11.98, 5.54, 10.22], [11.42, 11.96, 7.13], [6.94, 12.24, 12.94], [1.24, 10.87, 8.49], [2.4, 1.88, 2.84], [10.36, 8.06, 12.53], [8.34, 3.14, 4.13], [11.13, 0.12, 10.25], [11.3, 7.17, 2.85], [7.72, 3.76, 7.48], [2.4, 7.34, 7.61], [7.22, 6.68, 5.3], [4.94, 9.59, 3.98], [7.0, 8.24, 12.33], [5.61, 2.89, 1.39], [3.45, 1.46, 12.28], [9.61, 9.39, 9.54], [10.42, 12.59, 3.18], [6.5, 0.43, 6.59], [2.59, 5.18, 10.9], [10.46, 8.48, 5.9], [7.65, 0.97, 9.9], [3.96, 2.74, 8.52], [7.3, 10.57, 7.04], [8.31, 9.33, 2.54], [0.65, 4.78, 3.02], [1.52, 8.34, 3.72], [8.28, 5.51, 1.53], [7.26, 13.2, 3.3], [1.31, 4.25, 6.78], [1.87, 0.41, 6.15], [2.45, 11.86, 0.78]]}}, "density": {"method": "The volume that VASP's r²SCAN+rVV10 gave after the learned potential's quench.", "known_error": "It was about 4% under the measured density in 32 chalcogenide glasses and films.", "g_per_cm3": 5.03}, "thermal_conductivity": {"method": "Calculated by the harmonic theory of Allen and Feldman, in r²SCAN+rVV10 without spin, by our plane-wave PAW DFT code. That relaxed the cell's atoms again at its volume, to 0.003 eV/Å, and found its force constants by perturbation theory, at 420 eV and Γ. They were interpolated to 4×4×4 wavevectors. The long-ranged forces of the Born charges are left out in this cell, where the filled and empty levels at that k-point, which may be a defect's, lie within 0.5 eV, and the levels there are smeared by 0.05 eV. A mode's diffusivity sums its couplings to the others by the heat flux, and we gave that sum's delta function a Gaussian's standard deviation of 0.54 meV, which is four spacings of the lower half of the modes. The modes have Bose–Einstein statistics, and the structure is frozen at every temperature. Anharmonicity, the long free paths of sound waves, any electrons' heat and a film's interfaces are left out.", "known_error": "It usually reads low, and it failed its check on changes. For about 35 chalcogenide glasses and films at room temperature, it gave a median of about 0.75 of the measured value, and 0.6 to 1.15 for eight in ten. Most bulk selenides read about 0.7, as did Ge₂Sb₂Te₅, the best-measured film, while one laboratory's films and two Te-rich glasses mostly read high. It followed the changes among bulk Ge–Ga–Se glasses, but among like tellurides it did worse than assuming none. Other temperatures are unchecked, and many such glasses soften or crystallise below 600 K.", "at_300_k_w_per_m_k": 0.287, "along_x_y_and_z_at_300_k_w_per_m_k": [0.294, 0.271, 0.294], "by_temperature_w_per_m_k": {"100 K": 0.24, "150 K": 0.266, "200 K": 0.278, "250 K": 0.283, "300 K": 0.287, "400 K": 0.29, "500 K": 0.291, "600 K": 0.292}}, "run_times": ["r²SCAN+rVV10 relaxation, perturbation theory and Allen–Feldman sums in our DFT code (97 atoms): 1,035 s on 16 vCPUs (AMD EPYC)."]}